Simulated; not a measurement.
{"formula": "Ba2UMg2As4", "space_group": "C2/m", "property": "electric field gradients and quadrupole couplings", "method": {"name": "r²SCAN+rVV10", "program": "dft", "known_error": "In our tests on 74 crystals, none a known magnet or with a U, 83 quadrupole couplings lay typically 10% from the measured ones, but small ones can be far off, and in four salts with nearly degenerate d orbitals Fe's Mössbauer splittings were mostly 1.6 to 3 times too large."}, "notes": ["The gradients are for atoms at rest. Vzz is the tensor's principal value of largest size. A coupling is the size of eQVzz/h, for the isotope's tabulated quadrupole moment Q (Stone, IAEA, INDC(NDS)-0833, 2021). A site's number counts its element's sites in the structure's order.", "Spin–orbit coupling is left out, which can move the gradients at and beside U. In our tests it moved some heavy elements' by next to nothing, and Bi's in Bi₂Se₃ by over half.", "The gradients are those of the magnetic state, whose order, uneven filling of the orbitals or slight distortion can give a site a gradient or an asymmetry that the structure's symmetry forbids. Where it makes a site's atoms differ, the largest is given. An NQR line leaves out the hyperfine field of that order, which would split it.", "The remaining notes are on the crystal's structure and ground state.", "A partly filled 5f shell has several states in r²SCAN, and a calculation can end in one that is up to 0.1 eV per atom above the lowest, with another gap and another ranking of the magnetic orders. In our tests, r²SCAN's volumes for metals with moments on uranium ran from 4% too small to 7% too large.", "DFT can miss strong correlation in the 5f bands of uranium, so the real states at the Fermi level may be quite different.", "r²SCAN+rVV10 can give a metal moments that are too large, or that the real one lacks, and can choose the wrong order."], "caution": "Some of these results are doubtful; see the notes after them.", "structure": {"cell": {"a": 15.74, "b": 4.336, "c": 7.675, "beta": 109.16}, "sites": [["Ba", "4i", 0.1312, 0, 0.5615], ["U", "2a", 0, 0, 0], ["Mg", "4i", 0.3238, 0, 0.0053], ["As", "4i", 0.2042, 0, 0.1952], ["As", "4i", 0.4868, 0, 0.2421]], "relaxed_in": "r²SCAN+rVV10", "starting_structure": "a calculated one from the Alexandria database"}, "values": {"sites": {"Ba": {"Vzz_1e21_V_per_m2": -2.47, "asymmetry": 0.25, "isotope": "137Ba", "quadrupole_coupling_size_MHz": 14.1, "highest_NQR_line_MHz": 7.13}, "U": {"Vzz_1e21_V_per_m2": null}, "Mg": {"Vzz_1e21_V_per_m2": 0.73, "asymmetry": 0.26, "isotope": "25Mg", "quadrupole_coupling_size_MHz": 3.53, "highest_NQR_line_MHz": 1.04}, "As1": {"Vzz_1e21_V_per_m2": 3.87, "asymmetry": 0.29, "Vzz_axis": "at 60° to its shortest bond (to Mg)", "isotope": "75As", "quadrupole_coupling_size_MHz": 29.1, "highest_NQR_line_MHz": 14.7}, "As2": {"Vzz_1e21_V_per_m2": 4.1, "asymmetry": 0.55, "Vzz_axis": "at 14° to its shortest bond (to Mg)", "isotope": "75As", "quadrupole_coupling_size_MHz": 30.8, "highest_NQR_line_MHz": 16.2}}}, "ground_state": {"method": "r²SCAN+rVV10", "program": "dft", "energy_above_hull_meV_per_atom": 14, "magnetic_order": "antiferromagnetic"}, "notes_on_the_results": {"notes": ["In 10²¹ V/m², Vzz comes out as +18.9 (asymmetry 0.67) at U. That isn't given as a value, since the f shell may be partly filled, and this calculation can't be relied on for which of its orbitals are filled.", "By Löwdin's projections, As1's p orbital along the axis of Vzz holds 1.48 electrons, and the two across it 1.48 each on average; As2's p orbital along the axis of Vzz holds 1.37 electrons, and the two across it 1.31 each on average. These counts move charge from anions to cations, so they compare only between sites with like neighbours, and to about 0.03 electron. In our tests an imbalance of under 0.2 electron followed the gradient poorly.", "At Ba and Mg, a coarser mesh of k-points may change the gradient by up to a quarter, or by 0.04 × 10²¹ V/m² where it is small.", "The remaining notes are on the crystal's structure and ground state.", "The ground state's moments on uranium are the spins alone, without the orbital moments that spin–orbit coupling brings. The real moments on uranium, and their order, may be quite different, and in many such metals they vanish."]}, "run_times": {"this_property": ["r²SCAN+rVV10 single point with electric field gradients, 2 runs (18 atoms, spin-polarised): 2.8 min (225 k-points) and 3.7 min (432 k-points) on 16 vCPUs (Intel Xeon).", "r²SCAN+rVV10 single point (18 atoms, 216 k-points, spin-polarised): 2.0 min on 16 vCPUs (Intel Xeon).", "Together these used 2.3 vCPU-hours."]}}